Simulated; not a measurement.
{"formula": "BaCa2Bi2", "space_group": "P-3m1", "property": "phonon spectrum", "method": {"name": "harmonic phonons by finite displacements in r²SCAN+rVV10", "program": "The DFT code for the forces and phonopy 4.13 for the interpolation, with our own scripts for the force constants and sums", "known_error": "In our tests of r²SCAN on insulators without moments, the highest optical frequency at Γ, without any longitudinal shift, was typically 1.3% from the measured one (91 crystals) and the entropy at 298 K 1.2% (62), with nine in ten within about 6 and 4%, but one soft polar mode was 30% too low."}, "notes": ["The force constants are from frozen waves at 8 distinct wavevectors, on a superlattice that is at least 16 Å across.", "The LO–TO splitting is from Born charges and ε∞ found by perturbation theory with r²SCAN.", "The optical frequencies at Γ are without the shift of the longitudinal modes.", "The sums over the modes are given whether or not the crystal survives to each temperature, and leave out anharmonicity and thermal expansion.", "An instability between the calculated wavevectors could be missed, as could a weak one to a uniform strain.", "The Debye temperature is that of a Debye spectrum with the same mean frequency, and can lie far from the usual one, which rests on the sound waves.", "The dispersion's lines are in the reciprocal axes of the conventional cell, and run from Γ up to the wave that doubles the primitive cell. A point with * is interpolated, which is least sure for the lowest branches, and can make a real mode imaginary. At ζ = 0 the longitudinal modes have their shift for that direction.", "The vibrations are calculated without spin–orbit coupling, which can shift them with such heavy atoms.", "The remaining notes are on the crystal's structure and ground state.", "Without spin–orbit coupling, the gap in r²SCAN+rVV10 of a compound of Pb, Bi or Po can be far wider than the real one, as it is in PbTe and Bi₂Te₃.", "With spin–orbit coupling a gap in r²SCAN+rVV10 is usually too narrow, so it needn't be nearer the real one than the gap without."], "structure": {"cell": {"a": 5.243, "c": 8.428}, "sites": [["Ba", "1a", 0, 0, 0], ["Ca", "2d", "1/3", "2/3", 0.3631], ["Bi", "2d", "1/3", "2/3", 0.7525]], "relaxed_in": "r²SCAN+rVV10", "starting_structure": "a calculated one from the Open Quantum Materials Database"}, "values": {"has_imaginary_modes": false, "highest_frequency_cm-1": 204, "optical_frequencies_at_gamma_cm-1": [56, 56, 72, 72, 76, 87, 159, 159, 159, 161, 176, 176], "highest_longitudinal_frequency_at_gamma_cm-1": 180, "frequencies_at_zone_boundary_cm-1": {"A": [37, 37, 39, 39, 46, 59, 74, 74, 102, 160, 160, 164, 173, 176, 176], "L": [39, 40, 59, 61, 66, 68, 77, 82, 84, 135, 140, 156, 179, 190, 204], "M": [42, 55, 55, 57, 68, 70, 76, 78, 85, 138, 143, 155, 180, 188, 194]}, "dispersion_cm-1": {"(ζ, 0, 0)": {"ζ = 0": [0, 0, 0, 56, 56, 72, 76, 82, 87, 159, 159, 161, 176, 176, 180], "ζ = 1/8*": [16, 19, 28, 57, 58, 71, 73, 83, 86, 153, 157, 159, 177, 180, 184], "ζ = 1/4*": [29, 36, 53, 58, 63, 68, 71, 82, 85, 144, 149, 158, 178, 184, 189], "ζ = 3/8*": [38, 48, 57, 61, 68, 69, 70, 80, 85, 139, 144, 156, 180, 187, 193], "ζ = 1/2": [42, 55, 55, 57, 68, 70, 76, 78, 85, 138, 143, 155, 180, 188, 194]}, "(ζ, ζ, 0)": {"ζ = 0": [0, 0, 0, 56, 56, 72, 76, 82, 87, 159, 159, 161, 176, 176, 180], "ζ = 1/6": [33, 41, 58, 60, 63, 67, 71, 81, 85, 142, 147, 157, 179, 188, 188], "ζ = 1/4*": [45, 53, 58, 65, 67, 72, 72, 78, 82, 138, 141, 155, 181, 189, 190], "ζ = 1/3": [50, 55, 55, 70, 71, 74, 74, 77, 77, 138, 138, 155, 183, 189, 189], "ζ = 1/2": [42, 55, 55, 57, 68, 70, 76, 78, 85, 138, 143, 155, 180, 188, 194]}, "(0, 0, ζ)": {"ζ = 0": [0, 0, 0, 56, 56, 72, 72, 76, 104, 159, 159, 161, 175, 176, 176], "ζ = 1/8*": [10, 10, 14, 54, 54, 72, 72, 75, 104, 159, 159, 162, 174, 176, 176], "ζ = 1/4*": [21, 21, 27, 51, 51, 70, 73, 73, 103, 160, 160, 162, 174, 176, 176], "ζ = 3/8*": [30, 30, 39, 45, 45, 64, 74, 74, 102, 160, 160, 163, 173, 176, 176], "ζ = 1/2": [37, 37, 39, 39, 46, 59, 74, 74, 102, 160, 160, 164, 173, 176, 176]}}, "density_of_states": {"bin_width_cm-1": 20, "percent_of_modes": [0, 6, 19, 26, 9, 0, 6, 14, 5, 14, 1]}, "mean_frequency_cm-1": 104, "mean_frequency_by_element_cm-1": {"Ba": 72, "Ca": 158, "Bi": 67}, "debye_temperature_of_the_mean_frequency_K": 200, "widest_gap_cm-1": 30, "branch_groups": [{"branches": 9, "range_cm-1": [0, 104], "kinetic_energy_percent": {"Bi": 62, "Ba": 32}}, {"branches": 6, "range_cm-1": [134, 204], "kinetic_energy_percent": {"Ca": 92}}], "zero_point_energy_meV_per_atom": 19.4, "vibrational_free_energy_meV_per_atom": {"50 K": 18, "100 K": 10, "200 K": -21, "298 K": -63, "600 K": -237, "1000 K": -528}, "vibrational_entropy_J_per_K_mol_atoms": {"50 K": 9.3, "100 K": 21.1, "200 K": 36.5, "298 K": 46.1, "600 K": 63.3, "1000 K": 75.9}, "isochoric_heat_capacity_J_per_K_mol_atoms": {"50 K": 13.4, "100 K": 20.2, "200 K": 23.5, "298 K": 24.3, "600 K": 24.8, "1000 K": 24.9}, "isochoric_specific_heat_at_298_K_J_per_g_K": 0.191, "mean_on_site_force_constant_N_per_m": {"Ba": 46, "Ca": 62, "Bi": 67}, "rms_displacement_along_one_axis_at_298_K_Å": {"Ba": 0.119, "Ca": 0.12, "Bi": 0.114}, "rms_displacement_along_one_axis_at_0_K_Å": {"Ba": 0.043, "Ca": 0.056, "Bi": 0.038}, "rms_displacement_by_axis_at_298_K_Å": {"Ba": {"c": 0.115, "perpendicular to c": 0.122}, "Ca": {"c": 0.123, "perpendicular to c": 0.119}, "Bi": {"c": 0.118, "perpendicular to c": 0.112}}}, "ground_state": {"method": "r²SCAN+rVV10", "program": "dft", "energy_above_hull_meV_per_atom": 0, "magnetic_order": "none"}, "notes_on_the_results": {"notes": ["The zone's boundary is listed only where a wave doubles the cell. The softest mode there has 60% of its kinetic energy on Bi and 35% on Ba, and moves the atoms mostly perpendicular to c. Ba moves furthest."]}, "run_times": {"this_property": ["r²SCAN+rVV10 single point, 7 runs (5 atoms, 144 k-points): 9 to 28 s each on 4 vCPUs (AMD EPYC), summing to 2.8 min.", "r²SCAN+rVV10 single point, 30 runs: from 11 s (10 atoms, 72 k-points) to 60 s (30 atoms, 24 k-points) on 16 vCPUs (AMD EPYC), summing to 14 min.", "r²SCAN DFPT permittivity and Born charges with their ground state (5 atoms, 100 k-points, 245-point k-mesh for the density and further k-points of its own for the field's response): 84 s on 4 vCPUs (AMD EPYC).", "phonopy, phonon spectrum and thermal properties from given force constants (5 atoms): 2 s on 4 vCPUs (AMD EPYC).", "phonopy, phonon density of states from given force constants (5 atoms): 2 s on 4 vCPUs (AMD EPYC).", "phonopy, phonon dispersion from given force constants (5 atoms): 2 s on 4 vCPUs (AMD EPYC).", "Together these used 4.1 vCPU-hours."]}}